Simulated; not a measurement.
{"formula": "V2CuAl", "space_group": "I4/mmm", "property": "orbital make-up of the electronic states", "method": {"name": "r²SCAN, with Löwdin's projections of the states", "program": "our DFT code", "known_error": "In our tests on 61 crystals, our DFT code and VASP agreed within 0.05 eV on a centre and 1 point on a share nine times in ten, but another choice of orbitals often changes a share by 10 to 60% of itself, and typically moves a centre by 0.1 eV, or by 0.3 for an early metal's d and 0.7 for a metal's p."}, "notes": ["Our DFT code projects the states on free atoms' orbitals, made orthogonal by Löwdin's method, and our own script averages over energy, so counts and shares are approximate.", "A shell's centre is the mean energy of the middle 80% of its filled states, over all its element's atoms, and its marks are the means around their 10% and 90% points. Its count includes its share of the bonds, so a formally empty shell has one too.", "Energies are from the Fermi level, and states are counted down to −12 eV, or −17 for V 3d and Al 3p. A shell may have gaps between its marks, so its centre is a mean and needn't be a level. Weight in a distant band can pull a mark far out, and the centre too.", "Densities of states are of both spins, and are converged to about 5%, except beside narrow peaks and in dips. Those at the Fermi level are averaged over about 0.1 eV, so beside a steep edge they take in its tail.", "The rest of the states lies in shells that aren't named, such as most elements' outer s, or in no orbital, as between the atoms. Most metals' empty p shells aren't projected on, so their neighbours' counts and shares take in part of that weight.", "The remaining notes are on the crystal's structure and ground state.", "r²SCAN can give a metal moments that are too large, or that the real one lacks, and can choose the wrong order."], "structure": {"cell": {"a": 3.599, "c": 8.298}, "sites": [["V", "4d", 0, 0.5, 0.25], ["Cu", "2a", 0, 0, 0], ["Al", "2b", 0, 0, 0.5]], "relaxed_in": "r²SCAN", "starting_structure": "a calculated one from the Alexandria database"}, "values": {"filled_shells": {"V 3d": {"electrons_per_atom": 4.0, "centre_eV": -1.5, "lower_mark_eV": -3.8, "upper_mark_eV": -0.5}, "Cu 3d": {"electrons_per_atom": 9.6, "centre_eV": -3.48, "lower_mark_eV": -4.2, "upper_mark_eV": -2.2}, "Al 3p": {"electrons_per_atom": 2.6, "centre_eV": -3.07, "lower_mark_eV": -6.1, "upper_mark_eV": -0.8}}, "states_at_the_fermi_level_per_eV_per_atom": 0.5, "mean_states_per_eV_per_atom_in_ranges_from_the_fermi_level": {"−1.5 to 0 eV": 1.04, "−0.3 to 0 eV": 0.52, "0 to 0.3 eV": 0.4, "0 to 1.5 eV": 0.4}, "shares_at_the_fermi_level_percent": {"V 3d": 78, "Al 3p": 9, "Cu 3d": 6, "the rest": 7}, "states_at_the_fermi_level_per_eV_per_atom_of_its_element": {"V 3d": 0.78, "Cu 3d": 0.13, "Al 3p": 0.18}}, "ground_state": {"method": "r²SCAN", "program": "our DFT code", "energy_above_hull_meV_per_atom": 13, "magnetic_order": "antiferromagnetic"}, "notes_on_the_results": {"notes": ["Within 1.5 eV of the Fermi level the density of states, per eV and atom and averaged over about 0.1 eV, is highest (1.56) at −0.80 eV. It stays above half of that from −1.78 to −0.48 eV, which reaches beyond those 1.5 eV. Within 1.5 eV of the Fermi level it is lowest (0.24) at +1.05 eV."]}, "run_times": {"this_property": ["Our DFT code, r²SCAN single point with density of states (4 atoms, 11×11×11 k-mesh, 20×20×20 k-mesh for the density of states, spin-polarised): 19 s on 16 vCPUs (AMD EPYC)."]}}